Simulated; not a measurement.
{"formula": "MoSBr3", "space_group": "C2/c", "property": "altermagnetism and spin splitting", "method": {"name": "r²SCAN+U+rVV10 (U = 2.7 eV on Mo)", "program": "dft", "known_error": "Its classing of a given order agreed with a second analysis for all 137 antiferromagnets in our tests, so it is as sure as the calculated order and structure."}, "notes": ["In the calculated order, spins are opposed in all of the Mo–Mo pairs at 2.96 Å and in none at 4.01 Å. The real crystal's pattern can be another.", "The remaining notes are on the crystal's structure and ground state.", "r²SCAN+U+rVV10 can choose the wrong magnetic order, or give one to a crystal that really has none."], "caution": "The crystal's structure or ground state is in some doubt; see the notes after the results.", "structure": {"cell": {"a": 6.571, "b": 12.884, "c": 12.995, "beta": 99.76}, "sites": [["Mo", "8f", 0.0706, 0.0499, 0.1479], ["S", "8f", 0.1477, 0.1802, 0.287], ["Br", "8f", 0.146, 0.1096, 0.5335], ["Br", "8f", 0.1262, 0.3608, 0.9115], ["Br", "8f", 0.2519, 0.0607, 0.8057]], "relaxed_in": "r²SCAN+U+rVV10 (U = 2.7 eV on Mo)", "starting_structure": "a calculated one from the Alexandria database"}, "values": {"is_altermagnet": false, "largest_spin_moment_within_a_sphere_μB": 1.49, "best_other_order_less_best_altermagnet_meV_per_magnetic_atom": -0.8}, "ground_state": {"method": "r²SCAN+U+rVV10", "program": "dft", "energy_above_hull_meV_per_atom": 144, "magnetic_order": "antiferromagnetic"}, "notes_on_the_results": {"notes": ["It isn't an altermagnet, since a translation takes one spin's atoms to the other's, which makes the two spins' bands the same at every k-point. Of the orders that were searched, the best altermagnet lies 0.8 meV per Mo higher. That compares the best order of each sort on the structure and k-points of the search's rougher runs, and so leaves out what each gains by relaxing.", "The remaining notes are on the crystal's structure and ground state.", "A U works against bonds between atoms of Mo or W, and favours moments in their place. In this crystal, atoms of Mo or W have moments, and their polyhedra share edges or faces. Not all such neighbours really bond. But if these do, their moments, their couplings and the gap may be false, and a form with shorter bonds may be more stable.", "The gap in r²SCAN+U+rVV10 may be too narrow, but a U on Mo or W can also open a gap in a crystal that is really a metal."]}}